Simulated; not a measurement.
{"material": "TiRe", "structure_type": "space group Pm-3m", "space_group": "Pm-3m (221)", "method": "Plane-wave PAW DFT, on a perfect, fully ordered crystal. r²SCAN, PBEsol and RPBE each relaxed it at 0 K within its space group, and searched its primitive cell for a lower electronic or magnetic state. Each keeps its own lattice. The main method is r²SCAN, whose lattice and moments any further method takes, with no such search. Spin–orbit coupling is left out unless it's named. Each film or square line is a flawless single crystal at 295 K, with the bulk's bands, and with walls that are assumed to scatter every electron diffusely. Grain boundaries, liners, surface states and confinement are left out, so the narrowest widths only show that model's limit. It's solved in the relaxation-time approximation, in which each state takes the transport time of the nearest patch of the Fermi surface in the bulk's full Boltzmann solution for scattering by phonons. A mean is over 192 evenly spread orientations, as for long grains in series.", "lab_check": "This model passed its lab check on elemental metals' films. With diffuse faces the main method differed from 16 measured rises in resistivity of thin single-crystal films, of 6 elemental metals and nearly all from one laboratory, by 39% on average (12 too low), where our limit for passing is 50%, and gave about half of the one magnet's. It differed from 12 less certain values by a factor of 1.5 on average. An earlier study of this model missed a stricter limit on more films. Lines are unchecked. No compound has a firm check.", "conventional_cell_by_method": {"r²SCAN": {"a_A": 3.1036}, "PBEsol": {"a_A": 3.0836}, "RPBE": {"a_A": 3.1356}}, "primitive_cell_in_r²SCAN": {"vectors_A": [[3.1036, 0.0, 0.0], [0.0, 3.1036, 0.0], [0.0, 0.0, 3.1036]], "fractional_sites": [["Ti", 0.0, 0.0, 0.0], ["Re", 0.5, 0.5, 0.5]]}, "largest_difference_from_a_fuller_solution_on_the_Cartesian_axes_at_5_to_20_nm_percent": {"r²SCAN": 0.5, "PBEsol": 0.5, "RPBE": 0.5, "r²SCAN with spin–orbit coupling": 0.6}, "widths_nm": [2, 3, 4, 5, 7, 10, 15, 20, 30, 50], "mean_resistivity_uohm_cm": {"r²SCAN": {"bulk": 6.56, "film": [20.2, 16.2, 14.0, 12.6, 11.0, 9.67, 8.61, 8.07, 7.54, 7.12], "line": [37.1, 27.1, 22.1, 19.0, 15.4, 12.7, 10.6, 9.55, 8.5, 7.68]}, "PBEsol": {"bulk": 5.33, "film": [18.3, 14.5, 12.4, 11.1, 9.58, 8.35, 7.34, 6.82, 6.29, 5.88], "line": [35.0, 25.3, 20.4, 17.4, 14.0, 11.4, 9.3, 8.27, 7.23, 6.43]}, "RPBE": {"bulk": 6.66, "film": [20.6, 16.5, 14.3, 12.9, 11.2, 9.84, 8.76, 8.21, 7.67, 7.24], "line": [37.9, 27.7, 22.5, 19.4, 15.8, 13.0, 10.8, 9.72, 8.65, 7.81]}, "r²SCAN with spin–orbit coupling": {"bulk": 6.86, "film": [21.2, 16.9, 14.6, 13.1, 11.4, 10.0, 8.94, 8.39, 7.85, 7.43], "line": [38.8, 28.3, 23.0, 19.7, 16.0, 13.2, 11.0, 9.89, 8.82, 7.99]}}, "least_and_most_of_the_orientations_tried_in_r²SCAN_uohm_cm": {"film": {"5 nm": [12.2, 13.0], "10 nm": [9.56, 9.8], "20 nm": [8.01, 8.12]}, "line": {"5 nm": [18.3, 19.4], "10 nm": [12.5, 12.9], "20 nm": [9.49, 9.61]}}, "by_top_face_in_r²SCAN_uohm_cm": {"(001), with the current along [100]": {"film": {"5 nm": 12.9, "10 nm": 9.72, "20 nm": 8.06}, "line": {"5 nm": 19.3, "10 nm": 12.8, "20 nm": 9.53}}, "(001), with the current at right angles to [100]": {"film": {"5 nm": 12.9, "10 nm": 9.72, "20 nm": 8.06}, "line": {"5 nm": 19.3, "10 nm": 12.8, "20 nm": 9.53}}, "(110), with the current along [001]": {"film": {"5 nm": 12.5, "10 nm": 9.57, "20 nm": 8.01}, "line": {"5 nm": 19.3, "10 nm": 12.8, "20 nm": 9.49}}, "(110), with the current at right angles to [001]": {"film": {"5 nm": 12.2, "10 nm": 9.56, "20 nm": 8.07}, "line": {"5 nm": 19.2, "10 nm": 12.8, "20 nm": 9.58}}, "(111), with the current along [10-1]": {"film": {"5 nm": 12.7, "10 nm": 9.73, "20 nm": 8.12}, "line": {"5 nm": 19.3, "10 nm": 12.9, "20 nm": 9.61}}, "(111), with the current at right angles to [10-1]": {"film": {"5 nm": 12.7, "10 nm": 9.73, "20 nm": 8.12}, "line": {"5 nm": 18.8, "10 nm": 12.7, "20 nm": 9.53}}}, "mean_resistivity_of_a_10_nm_line": {"range_across_methods_as_percent_of_their_mean": 15.0, "over_copper's_in_the_same_functional": {"r²SCAN": 1.57, "PBEsol": 1.42, "RPBE": 1.5, "r²SCAN with spin–orbit coupling": 1.62}}, "mean_resistivity_of_a_5_nm_line": {"range_across_methods_as_percent_of_their_mean": 12.0, "over_copper's_in_the_same_functional": {"r²SCAN": 1.31, "PBEsol": 1.22, "RPBE": 1.26, "r²SCAN with spin–orbit coupling": 1.36}}, "run_times": ["r²SCAN relaxation of the crystal, with a search for lower electronic states, in the DFT code (2 atoms): 40 s on 32 vCPUs (Intel Xeon).", "PBEsol relaxation of the crystal, with a search for lower electronic states, in the DFT code (2 atoms): 37 s on 32 vCPUs (Intel Xeon).", "RPBE relaxation of the crystal, with a search for lower electronic states, in the DFT code (2 atoms): 13 s on 32 vCPUs (AMD EPYC).", "r²SCAN phonons and phonon-limited resistivity, in the DFT code (2 atoms): 133 s on 32 vCPUs (Intel Xeon).", "PBEsol phonons and phonon-limited resistivity, in the DFT code (2 atoms): 167 s on 32 vCPUs (Intel Xeon).", "RPBE phonons and phonon-limited resistivity, in the DFT code (2 atoms): 145 s on 32 vCPUs (AMD EPYC 9755).", "r²SCAN with spin–orbit coupling phonons and phonon-limited resistivity, in the DFT code (2 atoms): 703 s on 32 vCPUs (AMD EPYC 9755)."]}